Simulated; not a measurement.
{"formula": "Tl2Cd2(SO4)3", "space_group": "P2_13", "property": "the elastic constants, and the bulk, shear and Young's moduli", "method": {"name": "small strains, starting from the crystal as relaxed in BLYP", "program": "our DFT code", "run_in": "BLYP", "as_run": ["Our DFT code strained the relaxed crystal, in BLYP."], "in_general": "The cell is strained slightly along each independent direction, its atoms are relaxed, and the elastic constants are read from the stresses, in the ground state's own method and magnetic order. The moduli are Hill's means for a dense polycrystal at 0 K. They say how a perfect crystal gives at first, and nothing of when it yields or breaks. Our DFT code, VASP or ABINIT gives the forces and stresses, and our own scripts fit the constants to them. Outside our DFT code they also relax the atoms, and they correct VASP's stress for its cutoff."}, "notes": ["Our DFT code strained the relaxed crystal, in BLYP."], "caution": "Some of these results are doubtful; see the notes after them.", "values": {"bulk_modulus_in_GPa": null, "shear_modulus_in_GPa": null, "Young's_modulus_in_GPa": null}, "structure": {"cell": {"a": 10.746}, "sites": [["Tl", "4a", 0.0553, 0.0553, 0.0553], ["Tl", "4a", 0.8167, 0.8167, 0.8167], ["Cd", "4a", 0.3307, 0.3307, 0.3307], ["Cd", "4a", 0.5881, 0.5881, 0.5881], ["S", "12b", 0.0152, 0.2251, 0.375], ["O", "12b", -0.015, 0.5943, 0.1777], ["O", "12b", 0.0148, 0.0694, 0.7328], ["O", "12b", 0.0318, 0.8128, 0.222], ["O", "12b", 0.0846, 0.8553, 0.7603]], "relaxed_in": "BLYP", "starting_structure": "a measured one from the Crystallography Open Database"}, "notes_on_the_results": {"notes": ["Stiffness: a strain of about 1% moves atoms by up to 0.40 Å, too far for the stresses to be taken as linear in it, so there are no reliable elastic constants. The crystal is very soft along that motion, or unstable. Atoms of the site O2 move furthest, one of them roughly along [110], under the strain ε₂ = +1%, ε₅ = −1.5%.", "A linear fit to the stresses all the same gives, in GPa, C₁₁ = 58.5, C₁₂ = 24.5, C₄₄ = 16.2 (atoms relaxed under strains of about 1%). Hill's mean of those gives a bulk modulus of 35.8 GPa and a shear modulus of 16.5 GPa. These numbers may be far off, and don't count as results."]}, "run_times": {"this_calculation": ["Our DFT code, BLYP relaxation in a fixed cell for the elastic constants (76 atoms, 3×3×3 k-mesh, 26 steps): 22 min on 16 vCPUs (AMD EPYC).", "Our DFT code, BLYP relaxation in a fixed cell for the elastic constants, unconverged (76 atoms, 3×3×3 k-mesh, 30 steps): 24 min on 16 vCPUs (AMD EPYC).", "Our DFT code, BLYP single point for the elastic constants (76 atoms, 3×3×3 k-mesh): 41 s on 16 vCPUs (AMD EPYC).", "Together these used 12 vCPU-hours."]}}